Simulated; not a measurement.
{"formula": "CaNi6Si4", "space_group": "P-6m2", "property": "orbital make-up of the electronic states", "method": {"name": "r²SCAN, with Löwdin's projections of the states", "program": "our DFT code", "known_error": "In our tests on 61 crystals, our DFT code and VASP agreed within 0.05 eV on a centre and 1 point on a share nine times in ten, but another choice of orbitals often changes a share by 10 to 60% of itself, and typically moves a centre by 0.1 eV, or by 0.3 for an early metal's d and 0.7 for a metal's p."}, "notes": ["Our DFT code projects the states on free atoms' orbitals, made orthogonal by Löwdin's method, and our own script averages over energy, so counts and shares are approximate.", "A shell's centre is the mean energy of the middle 80% of its filled states, over all its element's atoms, and its marks are the means around their 10% and 90% points. Its count includes its share of the bonds, so a formally empty shell has one too.", "Energies are from the Fermi level, and states are counted down to −12 eV, or −17 for Si 3p. A shell may have gaps between its marks, so its centre is a mean and needn't be a level. Weight in a distant band can pull a mark far out, and the centre too.", "Densities of states are of both spins, and are converged to about 5%, except beside narrow peaks and in dips. Those at the Fermi level are averaged over about 0.1 eV, so beside a steep edge they take in its tail.", "The rest of the states lies in shells that aren't named, such as most elements' outer s, or in no orbital, as between the atoms. Most metals' empty p shells aren't projected on, so their neighbours' counts and shares take in part of that weight.", "The empty d shell of Ca is projected on for the shares, and not for the counts.", "The d shell of Ca is wide enough to take in part of the neighbours' states, so its weight at the Fermi level can be too high."], "structure": {"cell": {"a": 6.578, "c": 3.66}, "sites": [["Ca", "1a", 0, 0, 0], ["Ni", "3j", 0.5349, 0.4651, 0], ["Ni", "3k", 0.2057, 0.7943, 0.5], ["Si", "1c", "1/3", "2/3", 0], ["Si", "3k", 0.8032, 0.1968, 0.5]], "relaxed_in": "r²SCAN", "starting_structure": "a calculated one from the Alexandria database"}, "values": {"filled_shells": {"Ni 3d": {"electrons_per_atom": 8.9, "centre_eV": -2.55, "lower_mark_eV": -4.4, "upper_mark_eV": -1.3}, "Si 3p": {"electrons_per_atom": 3.1, "centre_eV": -4.35, "lower_mark_eV": -7.6, "upper_mark_eV": -1.2}}, "states_at_the_fermi_level_per_eV_per_atom": 0.45, "mean_states_per_eV_per_atom_in_ranges_from_the_fermi_level": {"−1.5 to 0 eV": 0.52, "−0.3 to 0 eV": 0.37, "0 to 0.3 eV": 0.48, "0 to 1.5 eV": 0.36}, "shares_at_the_fermi_level_percent": {"Ni 3d": 55, "Si 3p": 25, "Ca 3d": 8, "the rest": 12}, "states_at_the_fermi_level_per_eV_per_atom_of_its_element": {"Ca 3d": 0.39, "Ni 3d": 0.45, "Si 3p": 0.31}}, "ground_state": {"method": "r²SCAN", "program": "our DFT code", "energy_above_hull_meV_per_atom": 3, "magnetic_order": "none"}, "notes_on_the_results": {"notes": ["Within 1.5 eV of the Fermi level the density of states, per eV and atom and averaged over about 0.1 eV, is highest (1.09) at the lower end of that range. Within 1.5 eV of the Fermi level it is lowest (0.21) at +1.15 eV."]}, "run_times": {"this_property": ["Our DFT code, r²SCAN single point with density of states, 2 runs (11 atoms, 360 k-points, 2,592-point k-mesh for the density of states): 27 to 28 s each on 16 vCPUs (AMD EPYC).", "Of these, the runs added for the analysis of the shells (methods run: r²SCAN) used 7.5 vCPU-minutes.", "Of these, the runs added for the analysis of the Fermi level (methods run: r²SCAN) used 7.2 vCPU-minutes.", "A calculation may also rest on runs that weren't added for it."]}}